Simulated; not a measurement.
{"formula": "LiEu2Fe2N3", "space_group": "C2/c", "property": "orbital make-up of the electronic states", "method": {"name": "r²SCAN, with Löwdin's projections of the states", "program": "our DFT code", "known_error": "In our tests on 61 crystals, our DFT code and VASP agreed within 0.05 eV on a centre and 1 point on a share nine times in ten, but another choice of orbitals often changes a share by 10 to 60% of itself, and typically moves a centre by 0.1 eV, or by 0.3 for an early metal's d and 0.7 for a metal's p."}, "notes": ["Our DFT code projects the states on free atoms' orbitals, made orthogonal by Löwdin's method, and our own script averages over energy, so counts and shares are approximate.", "A shell's centre is the mean energy of the middle 80% of its filled states, over all its element's atoms, and its marks are the means around their 10% and 90% points. Its count includes its share of the bonds, so a formally empty shell has one too.", "What a shell has below the lowest energy that is counted, as in the 2s bands of N, O and F, is left out, so its count can be short.", "Energies are from the Fermi level, and states are counted down to −12 eV. A shell may have gaps between its marks, so its centre is a mean and needn't be a level. Weight in a distant band can pull a mark far out, and the centre too.", "Densities of states are of both spins, and are converged to about 5%, except beside narrow peaks and in dips. Those at the Fermi level are averaged over about 0.1 eV, so beside a steep edge they take in its tail.", "The rest of the states lies in shells that aren't named, such as most elements' outer s, or in no orbital, as between the atoms. Most metals' empty p shells aren't projected on, so their neighbours' counts and shares take in part of that weight.", "The d shell of Eu is wide enough to take in part of the neighbours' states, so its weight in the filled states and at the Fermi level can be too high.", "These states are calculated without spin–orbit coupling, which would split Eu 4f.", "The remaining notes are on the crystal's structure and ground state.", "r²SCAN can make the volume of a compound of divalent Eu 5% too small. It also binds trivalent Eu too weakly, by about 0.6 eV for each Eu atom beyond its usual error, in our test against measurement.", "r²SCAN can give a metal moments that are too large, or that the real one lacks, and can choose the wrong order."], "caution": "The crystal's structure or ground state is in some doubt; see the notes after the results.", "structure": {"cell": {"a": 6.435, "b": 11.075, "c": 6.419, "beta": 93.31}, "sites": [["Li", "4e", 0, 0.1871, 0.25], ["Eu", "8f", 0.2436, 0.0672, 0.9041], ["Fe", "8f", 0.1277, 0.2972, 0.6069], ["N", "4e", 0, 0.5794, 0.25], ["N", "8f", 0.1388, 0.1343, 0.523]], "relaxed_in": "r²SCAN", "starting_structure": "a guess, made by putting other elements into another crystal's structure, and relaxing or resizing it with learned potentials"}, "values": {"filled_shells": {"Eu 5d": {"electrons_per_atom": 1.3, "centre_eV": -3.44, "lower_mark_eV": -5.8, "upper_mark_eV": -0.8}, "Eu 4f": {"electrons_per_atom": 6.8, "centre_eV": -0.39, "lower_mark_eV": -0.6, "upper_mark_eV": -0.2}, "Fe 3d": {"electrons_per_atom": 6.4, "centre_eV": -3.56, "lower_mark_eV": -5.8, "upper_mark_eV": -1.6}, "N 2p": {"electrons_per_atom": 4.2, "centre_eV": -4.29, "lower_mark_eV": -5.9, "upper_mark_eV": -2.1}}, "states_at_the_fermi_level_per_eV_per_atom": 0.18, "mean_states_per_eV_per_atom_in_ranges_from_the_fermi_level": {"−1.5 to 0 eV": 1.27, "−0.3 to 0 eV": 1.43, "0 to 0.3 eV": 0.21, "0 to 1.5 eV": 0.6}, "shares_at_the_fermi_level_percent": {"Eu 4f": 65, "Eu 5d": 12, "Fe 3d": 10, "N 2p": 8, "the rest": 5}, "states_at_the_fermi_level_per_eV_per_atom_of_its_element": {"Eu 5d": 0.084, "Eu 4f": 0.47, "Fe 3d": 0.069, "N 2p": 0.039}}, "ground_state": {"method": "r²SCAN", "program": "our DFT code", "energy_above_hull_meV_per_atom": 0, "magnetic_order": "ferrimagnetic", "kind_of_order_is_decided_in_this_method": false}, "notes_on_the_results": {"notes": ["Within 1.5 eV of the Fermi level the density of states, per eV and atom and averaged over about 0.1 eV, is highest (5.12) at −0.40 eV. It stays above half of that from −0.53 to −0.23 eV. Within 1.5 eV of the Fermi level it is lowest (0.12) at −1.00 eV.", "The remaining notes are on the crystal's structure and ground state.", "The magnetic order is undecided, since the lowest states are too close to rank with confidence.", "In its magnetic order, a distortion shifts atoms by up to 0.02 Å, which is averaged out in the structure that is given.", "r²SCAN puts europium's filled 4f states too high, which often closes a gap, and then makes its magnetic order unreliable. In that functional the crystal's electrons nearly fill whole bands, so the real one may well be a semiconductor."]}, "run_times": {"this_property": ["Our DFT code, r²SCAN single point with density of states (16 atoms, 294 k-points, 1,440-point k-mesh for the density of states, spin-polarised): 11 min on 16 vCPUs (AMD EPYC)."]}}